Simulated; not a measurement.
{"title": "On amorphous GaF₃, SiCl₂(CH₃)₂ hands one Cl to one Ga atom, and leaves with one of the surface's halogen atoms", "sort": "barrier of a ligand exchange", "process": "A model of a step in thermal atomic layer etching. Materials and reagents are varied systematically, so this pair needn't be a known or workable etch.", "equation": "F* + SiCl₂(CH₃)₂ → Cl* + SiFCl(CH₃)₂", "notation": "A star marks what is bound to the surface. Each gas is the one written molecule, though some would condense or form dimers, as those of Al and Ga do strongly.", "surface": "amorphous GaF₃. The reacting atom is one of the top Ga atoms, chosen for its low coordination. It starts with 5 F as neighbours, of which 1 F is terminal. Only paths that hand the ligand to that atom were searched.", "series": [{"series": "On fluorides and fluorinated surfaces, SiCl₂(CH₃)₂ hands one Cl to a metal atom, and leaves with one of the surface's halogen atoms", "what_changes": "the surface", "here": "amorphous GaF₃"}, {"series": "On surfaces of GaF₃, SiCl₂(CH₃)₂ hands one Cl to a metal atom, and leaves with one of the surface's halogen atoms", "what_changes": "the face or the site", "here": "amorphous GaF₃"}, {"series": "On amorphous GaF₃, a reagent hands one Cl to one Ga atom, and leaves with one of the surface's halogen atoms", "what_changes": "the reagent", "here": "SiCl₂(CH₃)₂"}, {"series": "On amorphous GaF₃, a compound of Si hands one Cl to one Ga atom, and leaves with one of the surface's halogen atoms", "what_changes": "the ligands that stay", "here": "SiCl₂(CH₃)₂"}], "method": {"slab": "The slab is the lowest of 16 melts that were quenched within about 25 ps by the learned potential PET-MAD with D3(BJ). Both its sides were relaxed in r²SCAN+rVV10 before its lowest atoms were held. For this record DFT relaxed all but the 37 held atoms of the slab's 96 (Ga₂₄F₇₂), in a periodic cell of 11.80 by 11.80 Å at 90° (1.39 nm²) that is 27.5 Å high.", "dft": "Plane-wave PAW DFT, with a cutoff of 570 eV (around which the plane waves fade out), the Γ point alone, Gaussian smearing of 0.02 eV and a dipole correction. Each gas is one molecule in a box, at the same cutoff. Structures were converged on r²SCAN+rVV10's own forces, to 0.03 eV/Å unless a doubt says otherwise, by our optimiser, in which a learned potential only chooses the next point. Each energy is then a single point with a search for lower electronic states, magnetic ones included. The values in HSE06-D3(BJ), rev-vdW-DF2, RPBE and ωB97M-V are such single points on r²SCAN+rVV10's structures, and not those methods' own minima or saddles. RPBE has no dispersion term, so can put a state that dispersion binds, as it does a large adsorbed molecule, far too high.", "search": "Paths were searched with the potential PET-MAD (PET-MAD-S 1.6, learned from r²SCAN without spin), with D3(BJ) added. From 30 choices of reacting atoms it relaxed 224 poses with the bonds half made, tried to climb from 39 of them to saddles, and drove the bonds from 20 other starts, and found 17 paths, repeats included. The choices were of these sorts: Si goes to a terminal F of the same Ga atom; Si goes to a bridging F of the same Ga atom; Si goes to a bridging F that isn't bonded to that Ga atom; Si goes to a terminal F that isn't bonded to that Ga atom. 4 of the lowest paths were then tried in DFT. The record gives one that runs downhill from the gas if there is one, and otherwise the lowest, preferring those without side reactions. Each saddle has a negative curvature in DFT, and was followed down on both sides. A lower path, or another reaction altogether, may exist. Any barrier between the gas and the path's start wasn't searched for in DFT. Where a path's products lie above its saddle, it was ranked mostly by their energy in the potential. The potential also searched for deeper bound states, from about 30 starts in which the ligand had already passed.", "zero_point_terms": "They are harmonic, from the vibrations of 17 atoms at and around the reacting bonds, with all the others held.", "warnings": "The optimiser's points go through the program's interface for dynamics, which can warn of a trajectory's energy whenever the search jumps to an unrelated structure. A real change of electronic state at a given structure shows against its single point, and is then listed as a doubt."}, "known_errors": ["This sort missed our check against the temperatures at which chlorosilanes begin to exchange Cl for F on fluoride powders, which tests only an order. Over 14 cases, the path's highest point over the free reagent in r²SCAN+rVV10 put 16 of 22 like pairs (73%) in the measured order, where the mark was 75% and chance gives 50%. No other reagent or sort of surface was tested. Si(CH₃)₄, which doesn't react, lay above SiCl₄ on 5 of the 5 fluorides that have both values, where the mark was 5 of 6. No single step's measured barrier was found.", "A search with twice the effort and another seed led DFT to a highest saddle or a product over 0.1 eV lower in 8 of 28 repeated cases (by up to 1.19 eV), and to another sort of outcome in 3. On bare oxides alone, it found a lower one in 4 of 7. A finer k-mesh changed 14 cases' energies by 0.003 eV on average (0.4% of their mean size), and by at most 0.01.", "Molecules and crystals passed our check of the changes between like cases, against measured or tabulated enthalpies, which include the vibrations that these energies lack. r²SCAN+rVV10's mean errors, with their shares of the enthalpies' mean size, were 0.17 eV (5%) for 19 sublimations of halides, 0.10 eV (9%) for 13 gaseous dimers and adducts, 0.31 eV (33%) for 9 gas reactions that each exchange two to four F for Cl (half of it from InF₃ alone) and 0.33 eV (35%) for 4 reactions that form gaseous acetylacetonates. In the first two groups its values mostly lie above the enthalpies. On r²SCAN+rVV10's structures the four shares were 4, 8, 50 and 52% in HSE06-D3(BJ); 11, 10, 39 and 46% in rev-vdW-DF2; 43, 42, 41 and 53% in RPBE; 4, 5, 35 and 24% in ωB97M-V.", "Energies are electronic ones, extrapolated to no smearing, with no zero-point, thermal or entropy terms and no spin–orbit coupling. They hold for this slab and coverage, and the slab's size wasn't varied for this case."], "doubts": ["An amorphous surface has many unlike sites, and this is one site of one small model."], "reacting_bonds": {"site_and_mechanism": "Si goes to a terminal F of the same Ga atom", "bonds_to_form": ["Cl99–Ga78", "Si97–F61"], "bonds_to_break": ["Si97–Cl99"], "bonds_free_to_break_or_stay": ["F61–Ga78"]}, "outcome": "One saddle was found on the path. This path's largest rise is from the path's end to the products apart. Off this path, a larger rise is the leaving molecule's desorption (with any later settling of the surface), after the exchange, from the most strongly bound state that a separate search found.", "values": [{"quantity": "barrier", "definition": "The energy of the saddle less that of the adsorbed complex. The path itself starts 0.07 eV above the latter, and no barrier between those two was calculated.", "eV": {"r²SCAN+rVV10": 0.34, "HSE06-D3(BJ)": 0.31, "rev-vdW-DF2": 0.3, "RPBE": 0.36, "ωB97M-V": 0.3}, "agreement": "The slab's 4 methods with dispersion span 0.04 eV, or 12% of r²SCAN+rVV10's value.", "zero_point_term_to_add_eV": {"r²SCAN+rVV10": 0.0}}, {"quantity": "saddle's energy from the gas", "definition": "The energy of the saddle less that of the reactants apart. It's negative where the saddle lies below the gas's level.", "eV": {"r²SCAN+rVV10": -0.33, "HSE06-D3(BJ)": -0.25, "rev-vdW-DF2": -0.24, "RPBE": 0.6, "ωB97M-V": -0.31}, "agreement": "The slab's 4 methods with dispersion agree on the sign, and span 0.09 eV, or 27% of r²SCAN+rVV10's value. RPBE, without dispersion, has the opposite sign to r²SCAN+rVV10.", "zero_point_term_to_add_eV": {"r²SCAN+rVV10": 0.02}}, {"quantity": "reverse barrier", "definition": "The energy of the saddle less that of the path's end.", "eV": {"r²SCAN+rVV10": 0.91, "HSE06-D3(BJ)": 0.93, "rev-vdW-DF2": 0.85, "RPBE": 0.7, "ωB97M-V": 0.96}, "agreement": "The slab's 4 methods with dispersion span 0.11 eV, or 12% of r²SCAN+rVV10's value.", "zero_point_term_to_add_eV": {"r²SCAN+rVV10": -0.01}}, {"quantity": "largest rise", "definition": "Each method's own largest rise from one state to a later one, between the reactants and the products, among the path's states that it calculated. In r²SCAN+rVV10 it's from the path's end to the products apart.", "eV": {"r²SCAN+rVV10": 0.41, "HSE06-D3(BJ)": 0.36, "rev-vdW-DF2": 0.3, "RPBE": 0.6, "ωB97M-V": 0.41}, "agreement": "The slab's 4 methods with dispersion span 0.11 eV, or 27% of r²SCAN+rVV10's value.", "zero_point_term_to_add_eV": {"r²SCAN+rVV10": -0.03}}, {"quantity": "adsorption energy", "definition": "The energy of the adsorbed complex less that of the reactants apart. It's negative where the gas binds, before it reacts. Only places near the reacting sites were searched.", "eV": {"r²SCAN+rVV10": -0.67, "HSE06-D3(BJ)": -0.56, "rev-vdW-DF2": -0.54, "RPBE": 0.24, "ωB97M-V": -0.61}, "agreement": "The slab's 4 methods with dispersion agree on the sign, and span 0.13 eV, or 19% of r²SCAN+rVV10's value. RPBE, without dispersion, has the opposite sign to r²SCAN+rVV10.", "zero_point_term_to_add_eV": {"r²SCAN+rVV10": 0.02}}, {"quantity": "reaction energy", "definition": "The energy of the products apart less that of the reactants apart. It's negative where the step releases energy. The surface after was relaxed from this path's end, and may not be in its lowest form.", "eV": {"r²SCAN+rVV10": -0.83, "HSE06-D3(BJ)": -0.83, "rev-vdW-DF2": -0.81, "RPBE": -0.74, "ωB97M-V": -0.86}, "agreement": "The slab's 4 methods with dispersion agree on the sign, and span 0.05 eV, or 6% of r²SCAN+rVV10's value. RPBE, without dispersion, has the same sign as r²SCAN+rVV10.", "zero_point_term_to_add_eV": {"r²SCAN+rVV10": 0.0}}, {"quantity": "reaction energy before anything leaves", "definition": "The energy of the path's end less that of the reactants apart.", "eV": {"r²SCAN+rVV10": -1.24, "HSE06-D3(BJ)": -1.18, "rev-vdW-DF2": -1.1, "RPBE": -0.1, "ωB97M-V": -1.27}, "agreement": "The slab's 4 methods with dispersion agree on the sign, and span 0.17 eV, or 14% of r²SCAN+rVV10's value. RPBE, without dispersion, has the same sign as r²SCAN+rVV10.", "zero_point_term_to_add_eV": {"r²SCAN+rVV10": 0.03}}, {"quantity": "desorption energy of what leaves", "definition": "The energy of the products apart less that of the path's end. It includes the surface's relaxation afterwards, and no barrier to it was searched for.", "eV": {"r²SCAN+rVV10": 0.41, "HSE06-D3(BJ)": 0.36, "rev-vdW-DF2": 0.29, "RPBE": -0.64, "ωB97M-V": 0.41}, "agreement": "The slab's 4 methods with dispersion agree on the sign, and span 0.12 eV, or 29% of r²SCAN+rVV10's value. RPBE, without dispersion, has the opposite sign to r²SCAN+rVV10.", "zero_point_term_to_add_eV": {"r²SCAN+rVV10": -0.03}}, {"quantity": "energy of the deepest bound state that a separate search found", "definition": "From the reactants apart. The potential proposed it, and DFT relaxed it. The way into it wasn't calculated. In it the exchange is done, and the molecule that is to leave is still adsorbed. It has the bonds F61–Ga78 2.14, F61–Si97 1.66, Ga78–Cl99 2.09, Si97–Cl98 2.05, Si97–C100 1.83 and Si97–C104 1.83 Å.", "eV": {"r²SCAN+rVV10": -1.46, "HSE06-D3(BJ)": -1.41, "rev-vdW-DF2": -1.26, "RPBE": -0.54, "ωB97M-V": -1.46}, "agreement": "The slab's 4 methods with dispersion agree on the sign, and span 0.20 eV, or 14% of r²SCAN+rVV10's value. RPBE, without dispersion, has the same sign as r²SCAN+rVV10."}, {"quantity": "rise from that state", "definition": "The energy of the leaving gas and the surface after the step, less that state's. It is the leaving molecule's desorption (with any later settling of the surface), after the exchange, from the most strongly bound state that a separate search found. It matters only if the molecule reaches that state. The other values count from the path's own states.", "eV": {"r²SCAN+rVV10": 0.63, "HSE06-D3(BJ)": 0.59, "rev-vdW-DF2": 0.45, "RPBE": -0.2, "ωB97M-V": 0.61}, "agreement": "The slab's 4 methods with dispersion span 0.18 eV, or 29% of r²SCAN+rVV10's value. RPBE, without dispersion, has the opposite sign to r²SCAN+rVV10."}], "rate_constants": {"about": "log₁₀ of rates in s⁻¹ over one saddle at one site, by harmonic transition-state theory. Each takes its method's energies, and r²SCAN+rVV10's quantum vibrations of the atoms that the zero-point terms cover, with those under 50 cm⁻¹ raised to that. The spread is that of the methods with dispersion. It isn't the whole error, since tunnelling, other paths, anharmonic motion and the other atoms' entropy are left out. None is given where a barrier is too low for the theory, or from a molecule that the method binds by under 3kT. They haven't been checked against measurements, and aren't rates of growth or etching.", "tables": [{"of": "From the gas over the saddle. It's for a free site and an ideal gas at 1 Torr, and holds while adsorbed molecules mostly desorb again. None is given where they would mostly fill the site.", "rates": [{"celsius": 150, "log10_per_second": {"r²SCAN+rVV10": 3.2, "HSE06-D3(BJ)": 2.3, "rev-vdW-DF2": 2.2, "RPBE": -7.8, "ωB97M-V": 3.0}, "spread_in_decades": 1.0}, {"celsius": 250, "log10_per_second": {"r²SCAN+rVV10": 2.6, "HSE06-D3(BJ)": 1.9, "rev-vdW-DF2": 1.8, "RPBE": -6.3, "ωB97M-V": 2.5}, "spread_in_decades": 0.8}, {"celsius": 350, "log10_per_second": {"r²SCAN+rVV10": 2.3, "HSE06-D3(BJ)": 1.6, "rev-vdW-DF2": 1.6, "RPBE": -5.2, "ωB97M-V": 2.1}, "spread_in_decades": 0.7}]}, {"of": "From the adsorbed complex over the saddle. The molecule can desorb instead, so this doesn't rank gases by how readily they react.", "rates": [{"celsius": 150, "log10_per_second": {"r²SCAN+rVV10": 8.3, "HSE06-D3(BJ)": 8.7, "rev-vdW-DF2": 8.8, "RPBE": null, "ωB97M-V": 8.8}, "spread_in_decades": 0.5}, {"celsius": 250, "log10_per_second": {"r²SCAN+rVV10": 9.1, "HSE06-D3(BJ)": 9.4, "rev-vdW-DF2": 9.4, "RPBE": null, "ωB97M-V": 9.4}, "spread_in_decades": 0.3}, {"celsius": 350, "log10_per_second": {"r²SCAN+rVV10": 9.6, "HSE06-D3(BJ)": 9.8, "rev-vdW-DF2": 9.9, "RPBE": null, "ωB97M-V": 9.9}, "spread_in_decades": 0.3}]}, {"of": "Backwards from the path's end over the saddle. The molecule can desorb instead, so this doesn't rank gases by how readily they react.", "rates": [{"celsius": 150, "log10_per_second": {"r²SCAN+rVV10": 1.5, "HSE06-D3(BJ)": 1.3, "rev-vdW-DF2": 2.2, "RPBE": null, "ωB97M-V": 1.0}, "spread_in_decades": 1.2}, {"celsius": 250, "log10_per_second": {"r²SCAN+rVV10": 3.5, "HSE06-D3(BJ)": 3.4, "rev-vdW-DF2": 4.1, "RPBE": null, "ωB97M-V": 3.1}, "spread_in_decades": 1.0}, {"celsius": 350, "log10_per_second": {"r²SCAN+rVV10": 4.9, "HSE06-D3(BJ)": 4.8, "rev-vdW-DF2": 5.4, "RPBE": null, "ωB97M-V": 4.6}, "spread_in_decades": 0.8}]}]}, "states": {"about": "All of these are r²SCAN+rVV10's, unless a key names another method. An atom's number is its place in the cell, and a bonded neighbour is any atom within about 1.3 times the sum of the covalent radii, which at a saddle can be a mere contact. Energies count from the surface before the step, with any arriving gas far away. An imaginary wavenumber is from DFT's curvature along a direction that the optimiser's model gave, so its size is a lower limit. A slab's gap and edges are those of the whole thin slab at its k-points, surface states and underside included, so they aren't the material's own. Where a molecule has no bound empty level, its LUMO is a state of its box. The dipole is the whole cell's, and is positive where its positive end is on top.", "in_order": [{"state": "the surface before the step", "is": "a minimum", "lengths_Å": {"F61–Ga78": 1.71}, "bonded_neighbours_Å": {"F61": "Ga78 1.71", "Ga78": "F61 1.71, F7 1.83, F3 1.85, F26 1.97, F21 2.09"}, "bader_charges_e": {"F61": -0.69, "Ga78": 2.18}, "gap_eV": {"r²SCAN+rVV10": 4.3, "HSE06-D3(BJ)": 5.83}, "band_edges_from_the_vacuum_eV": {"r²SCAN+rVV10": {"highest_filled": -9.67, "lowest_empty": -5.37}, "HSE06-D3(BJ)": {"highest_filled": -10.86, "lowest_empty": -5.03}}, "dipole_e_Å": -0.21}, {"state": "the arriving gas", "is": "a molecule of SiC₂H₆Cl₂", "lengths_Å": {"Si97–Cl99": 2.06}, "bonded_neighbours_Å": {"Si97": "C100 1.85, C104 1.85, Cl98 2.06, Cl99 2.06", "Cl99": "Si97 2.06"}, "bader_charges_e": {"Si97": 2.97, "Cl99": -0.79}, "homo_lumo_gap_eV": {"r²SCAN+rVV10": 7.34, "HSE06-D3(BJ)": 7.61}}, {"state": "the adsorbed complex", "is": "a minimum off the path, the lowest that was found with the gas whole, which may lie at another site", "energy_eV": -0.67, "lengths_Å": {"Si97–Cl99": 2.17, "Cl99–Ga78": 2.45, "Cl99–F3": 2.9}, "bonded_neighbours_Å": {"F3": "Ga89 1.88, Ga78 1.90", "Ga78": "F61 1.74, F7 1.89, F3 1.90, F26 2.03, F21 2.12, Cl99 2.45", "Si97": "C100 1.83, C104 1.84, Cl98 2.05, Cl99 2.17", "Cl99": "Si97 2.17, Ga78 2.45"}, "bader_charges_e": {"F3": -0.74, "Ga78": 2.14, "Si97": 2.93, "Cl99": -0.7, "sum over the atoms from the gas": 0.16}, "gap_eV": {"r²SCAN+rVV10": 3.57, "HSE06-D3(BJ)": 4.56}, "dipole_e_Å": 0.35}, {"state": "the path's start", "is": "a minimum", "energy_eV": -0.6, "lengths_Å": {"Cl99–Ga78": 2.43, "Si97–F61": 2.96, "Si97–Cl99": 2.17, "F61–Ga78": 1.76}}, {"state": "the saddle", "is": "a saddle", "energy_eV": -0.33, "lengths_Å": {"Cl99–Ga78": 2.2, "Si97–F61": 1.86, "Si97–Cl99": 2.57, "F61–Ga78": 1.92}, "angles_deg": {"Si97–Cl99–Ga78": 87, "F61–Ga78–Cl99": 80, "Cl99–Si97–F61": 72, "Ga78–F61–Si97": 121}, "imaginary_wavenumber_per_cm": 109, "bonded_neighbours_Å": {"F61": "Si97 1.86, Ga78 1.92", "Ga78": "F7 1.87, F3 1.90, F61 1.92, F26 2.01, F21 2.09, Cl99 2.20", "Si97": "C100 1.85, C104 1.85, F61 1.86, Cl98 2.10, Cl99 2.57", "Cl99": "Ga78 2.20, Si97 2.57"}, "bader_charges_e": {"F61": -0.83, "Ga78": 2.11, "Si97": 2.94, "Cl99": -0.57}, "gap_eV": {"r²SCAN+rVV10": 3.02, "HSE06-D3(BJ)": 4.03}, "dipole_e_Å": 0.02}, {"state": "the path's end", "is": "a minimum", "energy_eV": -1.24, "lengths_Å": {"Cl99–Ga78": 2.11, "Si97–F61": 1.66, "Si97–Cl99": 3.86, "F61–Ga78": 2.14}, "bonded_neighbours_Å": {"F61": "Si97 1.66, Ga78 2.14", "Ga78": "F7 1.86, F3 1.91, F26 2.05, F61 2.14, F21 2.17, Cl99 2.11", "Si97": "F61 1.66, C100 1.84, C104 1.84, Cl98 2.03", "Cl99": "Ga78 2.11"}, "bader_charges_e": {"F61": -0.87, "Ga78": 2.06, "Si97": 3.05, "Cl99": -0.52}, "gap_eV": {"r²SCAN+rVV10": 3.24, "HSE06-D3(BJ)": 4.28}, "dipole_e_Å": 0.03}, {"state": "the surface after the step", "is": "a minimum", "lengths_Å": {"Cl99–Ga78": 2.08}, "bonded_neighbours_Å": {"Ga78": "F7 1.83, F3 1.85, F26 1.99, F21 2.14, Cl99 2.08", "Cl99": "Ga78 2.08"}, "bader_charges_e": {"Ga78": 2.02, "Cl99": -0.51}, "gap_eV": {"r²SCAN+rVV10": 3.98, "HSE06-D3(BJ)": 5.04}, "band_edges_from_the_vacuum_eV": {"r²SCAN+rVV10": {"highest_filled": -9.16, "lowest_empty": -5.18}, "HSE06-D3(BJ)": {"highest_filled": -9.87, "lowest_empty": -4.82}}, "dipole_e_Å": -0.06}, {"state": "the leaving gas", "is": "a molecule of SiC₂H₆ClF", "lengths_Å": {"Si97–F61": 1.6}, "bonded_neighbours_Å": {"F61": "Si97 1.60", "Si97": "F61 1.60, C100 1.84, C104 1.84, Cl98 2.06"}, "bader_charges_e": {"F61": -0.87, "Si97": 3.08}, "homo_lumo_gap_eV": {"r²SCAN+rVV10": 7.41, "HSE06-D3(BJ)": 7.7}}]}, "structures": {"about": "Positions in Å of the reacting groups and the atoms that hold them, with the vacuum along +z. The minima and saddles are r²SCAN+rVV10's. The slab is periodic in its plane, so two bonded atoms may be printed a cell apart.", "the path's start": "F3 10.76 13.17 14.32; F7 8.59 12.67 12.55; F21 9.51 10.90 14.26; F26 8.50 14.85 14.08; F61 7.27 12.39 14.88; Ga78 8.88 12.89 14.39; Si97 7.33 13.51 17.61; Cl98 7.81 14.30 19.44; Cl99 9.31 13.33 16.74; C100 6.35 14.73 16.65; H101 6.04 14.30 15.69; H102 5.47 15.00 17.23; H103 6.92 15.64 16.46; C104 6.67 11.81 17.84; H105 7.37 11.18 18.39; H106 5.74 11.87 18.42; H107 6.45 11.35 16.88", "the saddle": "F3 10.79 13.18 14.34; F7 8.55 12.67 12.63; F21 9.46 10.90 14.26; F26 8.46 14.83 14.10; F61 7.10 12.35 14.77; Ga78 8.91 12.91 14.44; Si97 6.39 12.38 16.50; Cl98 6.55 12.46 18.59; Cl99 8.87 13.00 16.64; C100 5.38 13.88 16.10; H101 4.97 13.81 15.09; H102 4.58 14.00 16.83; H103 6.00 14.78 16.15; C104 5.81 10.64 16.25; H105 6.65 9.96 16.41; H106 5.05 10.39 16.99; H107 5.43 10.49 15.25", "the path's end": "F3 10.84 13.16 14.32; F7 8.49 12.67 12.79; F21 9.51 10.87 14.30; F26 8.47 14.88 14.11; F61 7.10 11.94 14.86; Ga78 8.97 12.95 14.57; Si97 6.18 10.84 15.70; Cl98 7.11 10.45 17.46; Cl99 9.03 13.27 16.65; C100 4.61 11.76 16.00; H101 4.20 12.16 15.08; H102 3.87 11.11 16.47; H103 4.81 12.59 16.68; C104 6.19 9.31 14.68; H105 7.13 8.78 14.84; H106 5.38 8.64 14.99; H107 6.09 9.51 13.62", "the deeper bound state": "F3 10.75 13.11 14.36; F7 8.50 12.80 12.82; F26 8.53 15.22 13.95; F61 9.86 14.67 16.05; Ga78 8.95 13.47 14.54; Si97 9.63 15.81 17.24; Cl98 9.30 14.67 18.91; Cl99 7.53 12.68 15.86; C100 8.11 16.74 16.81; H101 8.28 17.33 15.91; H102 7.27 16.06 16.65; H103 7.84 17.41 17.62; C104 11.22 16.70 17.37; H105 11.49 17.12 16.40; H106 11.14 17.51 18.10; H107 12.02 16.03 17.71"}, "run_times": ["search for a molecule's low forms with the learned potential OrbMol-v2, 2 runs (11 atoms): 19 s each on 8 vCPUs (AMD EPYC).", "search for the step's paths with the learned potential PET-MAD and D3(BJ) (107 atoms): 5,614 s on 16 vCPUs (Intel Xeon).", "r²SCAN+rVV10 relaxation, with the learned potential PET-MAD choosing the steps, 13 runs (96 to 107 atoms): 54 to 228 s each on 16 vCPUs (AMD EPYC, Intel Xeon).", "r²SCAN+rVV10 single point, with a search for lower electronic states, 16 runs (96 to 107 atoms): 61 to 170 s each on 16 vCPUs (AMD EPYC, Intel Xeon, Intel Xeon 6975P-C).", "r²SCAN+rVV10 relaxation of a molecule in the DFT code, with the learned potential PET-MAD choosing the steps, 3 runs (11 atoms): 19 to 52 s each on 8 vCPUs (AMD EPYC, Intel Xeon).", "r²SCAN+rVV10 single point of a molecule in the DFT code, with a search for lower electronic states, 5 runs (11 atoms): 28 to 60 s each on 8 vCPUs (AMD EPYC, Intel Xeon).", "r²SCAN+rVV10 search for saddles and their ends in the DFT code, with the learned potential PET-MAD choosing the steps (107 atoms): 1,593 s on 16 vCPUs (Intel Xeon).", "rev-vdW-DF2 single point of a molecule in the DFT code, with a search for lower electronic states, 4 runs (11 atoms): 21 to 32 s each on 8 vCPUs (AMD EPYC).", "RPBE single point of a molecule in the DFT code, with a search for lower electronic states, 4 runs (11 atoms): 11 to 16 s each on 8 vCPUs (AMD EPYC).", "HSE06-D3(BJ) single point of a molecule in the DFT code, with a search for lower electronic states, 4 runs (11 atoms): 25 to 34 s each on 8 vCPUs (AMD EPYC).", "ωB97M-V single point of a molecule in the DFT code, with a search for lower electronic states, 2 runs (11 atoms): 68 to 112 s each on 8 vCPUs (AMD EPYC).", "rev-vdW-DF2 single point, with a search for lower electronic states, 4 runs (96 to 107 atoms): 30 to 139 s each on 16 vCPUs (AMD EPYC, Intel Xeon, Intel Xeon 6975P-C).", "RPBE single point, with a search for lower electronic states, 4 runs (96 to 107 atoms): 46 to 76 s each on 16 vCPUs (Intel Xeon, Intel Xeon 6975P-C).", "HSE06-D3(BJ) single point, with a search for lower electronic states, 4 runs (96 to 107 atoms): 13 to 16 s each on one H100.", "ωB97M-V single point, with a search for lower electronic states, 4 runs (96 to 107 atoms): 29 to 44 s each on one H100.", "rev-vdW-DF2 single points on 4 structures in the DFT code, with a search for lower electronic states (107 atoms): 400 s on 16 vCPUs (Intel Xeon).", "RPBE single points on 4 structures in the DFT code, with a search for lower electronic states (107 atoms): 158 s on 16 vCPUs (AMD EPYC).", "HSE06-D3(BJ) single points on 4 structures in the DFT code, with a search for lower electronic states (107 atoms): 59 s on one H100.", "ωB97M-V single points on 4 structures in the DFT code, with a search for lower electronic states (107 atoms): 132 s on one H100.", "r²SCAN+rVV10 force constants by finite differences in the DFT code, 5 runs (96 to 107 atoms): 274 to 1,905 s each on 16 vCPUs (AMD EPYC, Intel Xeon).", "r²SCAN+rVV10 force constants by finite differences in the DFT code, 2 runs (11 atoms): 260 to 350 s each on 8 vCPUs (AMD EPYC).", "search for bound states with the learned potential PET-MAD and D3(BJ) (107 atoms): 395 s on 16 vCPUs (Intel Xeon).", "search for low forms with the learned potential PET-MAD and D3(BJ) (96 atoms): 728 s on 16 vCPUs (Intel Xeon).", "r²SCAN+rVV10 relaxation of a molecule in the DFT code, with the learned potential OrbMol-v2 choosing the steps, 2 runs (11 atoms): 19 to 20 s each on 16 vCPUs (AMD EPYC).", "a run of the DFT code that needed more memory, 2 runs (11 atoms): 52 to 53 s each on 8 vCPUs (AMD EPYC).", "ωB97M-V single point of a molecule in the DFT code, with a search for lower electronic states, 2 runs (11 atoms): 19 to 21 s each on one H200."]}